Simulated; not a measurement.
{"formula": "Fe(H2PO2)3", "space_group": "R-3", "property": "magnetic ground state among collinear orders", "method": {"name": "r²SCAN+rVV10", "program": "dft", "known_error": "On insulators without a U in our tests, it told rightly whether a magnet has a net moment or is an antiferromagnet in 124 of 135, missed measured ordered moments by 0.4 μB on average, and gave an order to 9 of 22 that really have none. Its competing phases and elements may have used one too. Put on one zero, their energies agreed within 0.13 meV per atom in nine of ten, but about one magnetic run in fifty ended in another state."}, "notes": ["The moments are spins alone, and a site's is that within a sphere whose radius is about 0.4 of its atom's shortest bond.", "A label such as Fe1 counts that element's sites, in the structure's order.", "Without a U, the gap in r²SCAN+rVV10 of a compound with moments on an open d shell can be several times too narrow."], "caution": "Some of these results are doubtful; see the notes after them.", "structure": {"cell": {"a": 10.761, "c": 9.707}, "sites": [["Fe", "3a", 0, 0, 0], ["Fe", "3b", 0, 0, 0.5], ["H", "18f", 0, 0.3409, 0.4187], ["H", "18f", 0.0698, 0.5049, 0.9046], ["P", "18f", 0.0129, 0.8057, 0.2461], ["O", "18f", 0.0432, 0.1702, 0.6182], ["O", "18f", 0.0538, 0.1739, 0.8839]], "relaxed_in": "r²SCAN+rVV10", "starting_structure": "a measured one from the Crystallography Open Database"}, "values": {"magnetic_order": "ferrimagnetic", "kind_of_order_is_decided_in_this_method": true, "net_moment_μB_per_formula_unit": 0.0, "site_moments_μB": {"Fe1": 4.01, "Fe2": -4.02, "O1": -0.07, "O2": 0.07}, "list_of_orders": [{"order": "spins opposed in all of the Fe1–Fe2 pairs at 4.85 Å, 1/3 at 6.42 Å and 2/3 of the Fe2–Fe2 pairs at 7.01 Å", "energy_meV_per_magnetic_atom": -3.7}, {"order": "the ground state's order (spins opposed in all of the Fe1–Fe2 pairs at 4.85 Å, all at 6.42 Å and none of the Fe2–Fe2 pairs at 7.01 Å)", "energy_meV_per_magnetic_atom": -3.1}, {"order": "spins opposed in half of the Fe1–Fe2 pairs at 4.85 Å, half at 6.42 Å and all of the Fe2–Fe2 pairs at 7.01 Å", "energy_meV_per_magnetic_atom": -2.2}, {"order": "parallel spins", "energy_meV_per_magnetic_atom": 0}]}, "ground_state": {"method": "r²SCAN+rVV10", "program": "dft", "energy_above_hull_meV_per_atom": 107}, "notes_on_the_results": {"notes": ["By their coarse meshes of k-points, the list's energies can be several meV off.", "Its volume ends 8% smaller than in the measured structure from which it began. The calculation leaves out thermal and zero-point expansion.", "Its opposed Fe moments are equal, as in an antiferromagnet, and it counts as ferrimagnetic only because no symmetry relates their sites. Spins are opposed in all of the Fe1–Fe2 pairs at 4.85 Å and in all at 6.42 Å.", "No state is clearly lower than this one, of those found from eight collinear starts. The list's distances and energies, per Fe, are from rougher runs with fewer k-points, on the structure relaxed from parallel spins. With the full k-points, and relaxed only where that promised a gain, this state lies 3.1 meV per Fe below parallel spins. Relaxing this order promised next to no gain, so its structure is the one to which the parallel start relaxed. The list leaves out further states, from −1.9 up."]}}